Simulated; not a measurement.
{"formula": "Sn5(BF4)F9", "space_group": "P2_1/c", "property": "point defect", "of": {"defect": "Sb on Sn's site", "site": ["Sn", "4e", 0.1251, 0.5961, 0.5054]}, "method": {"name": "r²SCAN+rVV10 supercell at one k-point, searched from several starting structures in PBEsol, corrected for its size, and set against HSE06's band edges", "program": "VASP 6.6.1, with our DFT code for the band edges and the permittivity, and pydefect 0.10.1 for the correction"}, "notes": ["No charge more positive than +1 was calculated, so this Sb was never pentavalent, and a level may be missing low in the gap. Only the nearest neighbours are listed, so longer bonds may be left out.", "The remaining notes are on the crystal's structure and ground state.", "The gap of a halide in r²SCAN+rVV10 is typically 25 to 35% too narrow, by our tests."], "caution": "Some of these results are doubtful; see the notes after them.", "structure": {"cell": {"a": 13.453, "b": 7.546, "c": 13.801, "beta": 119.36}, "sites": [["Sn", "4e", 0.0517, 0.109, 0.3423], ["Sn", "4e", 0.1251, 0.5961, 0.5054], ["Sn", "4e", 0.2348, 0.084, 0.6811], ["Sn", "4e", 0.2982, 0.6096, 0.8183], ["Sn", "4e", 0.3791, 0.16, 0.9984], ["B", "4e", 0.4237, 0.6989, 0.1328], ["F", "4e", 0.0132, 0.1396, 0.9541], ["F", "4e", 0.078, 0.0908, 0.6834], ["F", "4e", 0.1179, 0.0162, 0.5026], ["F", "4e", 0.1452, 0.6229, 0.8242], ["F", "4e", 0.1934, 0.0307, 0.1639], ["F", "4e", 0.2017, 0.6952, 0.176], ["F", "4e", 0.2266, 0.1545, 0.0014], ["F", "4e", 0.2713, 0.1677, 0.3666], ["F", "4e", 0.3038, 0.5249, 0.3711], ["F", "4e", 0.3645, 0.6373, 0.6088], ["F", "4e", 0.3555, 0.5749, 0.0509], ["F", "4e", 0.445, 0.6388, 0.2362], ["F", "4e", 0.4741, 0.2244, 0.3688]], "relaxed_in": "r²SCAN+rVV10", "starting_structure": "a calculated one from the Materials Project"}, "values": {"stable_charges": null, "transition_levels": null, "formation_energy_with_fermi_level_at_valence_band_top_eV": null, "formation_energy_with_fermi_level_in_mid_gap_eV": null}, "ground_state": {"method": "r²SCAN+rVV10", "program": "our DFT code", "energy_above_hull_meV_per_atom": 0, "magnetic_order": "none"}, "notes_on_the_results": {"notes": ["Charges from +1 to −3 were calculated, in a supercell of 152 atoms whose images lie 13.8 Å apart. There, at one mean-value k-point, away from Γ, VASP relaxed 22 defect structures with PBEsol, and then, with r²SCAN+rVV10, the best at each charge that the defect held. A relaxation stops, often at its first step in the second functional, once it is predicted to gain under 4 meV more in the first or 8 meV in the second, and that gain is counted. One that runs out of steps may have up to 50 meV left. The size correction (after Kumagai and Oba) uses a static permittivity of 10.8 to 17.4 by axis. Of three sites it is on the one that is lowest at a charge of +1, by 0.04 and 0.11 eV in PBEsol. Its other charges were started only there, and on another site its levels may differ. Of the five sites that Sn has, only three were calculated.", "The band edges are HSE06's, by our DFT code, 4.9 eV apart. Aligned by the mean electrostatic potential, HSE06's valence-band top lies 0.38 eV below r²SCAN+rVV10's, and its conduction-band bottom 0.36 eV above r²SCAN+rVV10's, whose gap is 4.19 eV with the supercell's settings. These values leave out spin–orbit coupling, which narrows the ground state's gap by 0.03 eV. Unless it is said below, a deep level stays put while those edges move, so its depth changes by that edge's shift.", "The defect's levels aren't settled, since at a charge of −3 the whole cell rearranged. Started from the same rearrangement, the perfect supercell gains nothing that matters in PBEsol, so the rearrangement is the defect's own, and reaches too far for this cell.", "The study goes on without counting those runs of the defect, so none of the numbers below is settled. As the Fermi level rises through the gap, the defect's charge goes from +1 to −1, then −3. (+1/−1) lies 3.18 eV above the valence-band top and 1.74 eV below the conduction-band bottom. It takes more than one electron at once (negative U), and there the charge 0 lies 0.36 eV higher. (−1/−3) lies 3.23 eV above the valence-band top and 1.69 eV below the conduction-band bottom. It takes more than one electron at once, but there the charge −2 lies 0.07 eV higher, so near that a negative U isn't shown. A missing state could only deepen the donor level.", "At a charge of +1, it has 5 F at 1.98 to 2.34 Å, where Sn had 5 F at 2.14 to 2.59 Å. At a charge of −1, it has 3 F at 2.08 to 2.21 Å, where Sn had 5 F at 2.14 to 2.59 Å (of which 2 F are now 3.17 to 3.42 Å away), and lies 0.5 Å off the site, and one F atom has moved 1.8 Å off its site. At a charge of −3, it has 2 F at 2.22 to 2.41 Å, where Sn had 5 F at 2.14 to 2.59 Å (of which 4 F are now 3.19 to 3.89 Å away), and lies 1.3 Å off the site, and one F atom has moved 2.1 Å away from the defect's site.", "Formation energy, not settled: 0.55 eV with the Fermi level in mid-gap (−1.91 eV at the valence-band top and −3.86 eV at the conduction-band bottom), under the conditions of growth that favour the defect most, with chemical potentials, counted from the elements at 0 K, of 0.00 eV for Sb and −0.57 eV for Sn, in equilibrium with elemental Sb, solid SnF₂ from our own calculations and solid Sn₃F₈ from the Materials Project. Where the energy is below zero, the defect would form until it had moved the Fermi level.", "At a charge of −1 the defect can capture a hole from the valence-band top, which frees 2.82 eV. Its luminescence isn't settled, since its levels aren't, so these numbers are only for information. The atoms then move, by 11.1 amu^½ Å in mass-weighted distance, and give 1.21 eV to phonons, so the emission peaks at 1.60 eV. Of that relaxation, 0.38 eV is the correction for the cell's size, mostly for the ions' polarisation beyond it. The motion and its forces are only those within the cell. By the forces that set off that motion, the phonons' mean energy is 35 meV, and so the Huang–Rhys factor is 34. That makes the band 0.49 eV wide at half its height in the cold, and 0.63 eV at 300 K. The two states' parabolas cross 0.53 eV up, which is the classical barrier to capture without light. Any error in HSE06's gap passes into these energies. This capture is at the level (0/−1), 2.82 eV above the valence-band top and 2.11 eV below the conduction-band bottom. That isn't among the levels above, since the state at a charge of 0 misses being stable by 0.36 eV where it comes nearest. In that state, with one unpaired electron and 65% of the atoms' spin on one Sb, it has 3 F at 2.06 to 2.19 Å, where Sn had 5 F at 2.14 to 2.59 Å (of which 2 F are now 2.76 to 3.22 Å away), and lies 0.5 Å off the site, and 3 F atoms have moved 1.0 to 1.3 Å off their sites.", "At a charge of −3 at least one starting structure didn't settle, or rearranged the whole cell, and is left out.", "These further numbers aren't settled. Another state at a charge of −3 isn't counted, since the whole cell rearranged. If it is counted, then by r²SCAN+rVV10's own states, at +1, 0, −1, −2 and −3, the uncounted state at a charge of −3 misses being stable by 0.03 eV.", "The remaining notes are on the crystal's structure and ground state.", "The crystal's relaxation moved far from the starting structure."], "on_the_method": {"known_error": "Twenty donors' levels were 0.15 eV from measured ones on average, but the seven deeper than 0.1 eV were 0.4 off and the worst 1.4; formation energies were 0.5 eV off for Schottky and Frenkel pairs, nearly all in halides, and a like calculation of neutral oxygen vacancies was 0.8 eV off."}}, "run_times": {"this_property": ["Our DFT code, r²SCAN single point, 2 runs (76 atoms): 9 s (9 k-points) and 35 s (45 k-points) on 16 vCPUs (AMD EPYC).", "Our DFT code, r²SCAN single point with band energies, 4 runs (76 atoms): from 26 s (24 k-points, bands at 4 k-points) to 70 s (9 k-points, bands at 52 k-points) on 16 vCPUs (AMD EPYC), summing to 3.1 min.", "Our DFT code, HSE06 single point with band energies (76 atoms, 9 k-points, bands at 3 k-points): 11 min on 32 vCPUs (AMD EPYC).", "Our DFT code, r²SCAN DFPT Γ-point phonons, permittivity and Born charges with their ground state (76 atoms, 9 k-points, further k-points of its own for the field's response): 6.0 min on 16 vCPUs (AMD EPYC).", "pydefect, finite-size charge corrections, 30 runs: 2 to 4 s each on 4 vCPUs, summing to 73 s.", "Its runs, timed or not, include those on the perfect crystal, and any on an element, but not those behind its hull of competing phases."]}}